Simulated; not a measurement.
{"formula": "MgH4C4O6", "space_group": "C2/c", "property": "Seebeck coefficient against doping and temperature", "of": {"carriers": "electrons"}, "method": {"name": "Boltzmann equation at a constant relaxation time, on r²SCAN's bands with spin–orbit coupling", "program": "The DFT code and BoltzTraP2 26.3.1", "known_error": "In our only tests with gaps over 1 eV in r²SCAN, on three oxides and TiCoSb, whose gaps reach 2.2 eV, it fell short of all 14 measured coefficients, typically by a third. Our checks add no k-points between the lines that a note describes, so a value can occasionally be off by several times what they show, above all where many bands cross near an edge, as in a supercell."}, "notes": ["Each mass is that of one parabolic band with as many electrons and the same conductivity or Seebeck coefficient.", "The values without an axis are for grains of all orientations side by side. In so low a symmetry the axes are the conductivity's principal ones, which are found anew at each doping and temperature.", "While one sign of carrier conducts, the coefficient depends on how the relaxation time changes with energy, and not on its length. The second set of values has scattering in proportion to the density of states, which in doped crystals missed measurements by more, nearly always falling short, and sometimes had the wrong sign.", "Doping only moves the Fermi level in the static crystal's bands, which is crude at 10²¹ per cm³. Phonon drag and polarons are left out, and whether the crystal can be so doped or so heated isn't calculated.", "The remaining notes are on the crystal's structure and ground state.", "The gap in r²SCAN is typically 20 to 30% too narrow, by our tests."], "caution": "Some of these results are doubtful; see the notes after them.", "values": {"net_doping_per_cm3": [1e+18, 1e+19, 1e+20, 1e+21], "seebeck_coefficient_microvolt_per_K": {"300 K": [-731, -533, -335, -138], "600 K": [-779, -581, -382, -182], "900 K": [-801, -602, -404, -203]}, "seebeck_coefficient_with_scattering_by_density_of_states_microvolt_per_K": {"300 K": [-710, -511, -314, -126], "600 K": [-770, -571, -373, -176], "900 K": [-796, -598, -400, -200]}, "seebeck_coefficient_by_axis_microvolt_per_K": {"best conducting": {"300 K": [-730, -532, -334, -136], "600 K": [-777, -578, -380, -179], "900 K": [-799, -601, -402, -201]}, "second": {"300 K": [-717, -519, -321, -127], "600 K": [-768, -570, -371, -171], "900 K": [-793, -594, -396, -196]}, "third": {"300 K": [-771, -572, -374, -172], "600 K": [-807, -608, -409, -206], "900 K": [-818, -619, -420, -217]}}, "conductivity_over_relaxation_time_1e18_per_ohm_m_s": {"300 K": [0.0073, 0.072, 0.72, 6.6], "600 K": [0.0056, 0.056, 0.55, 5.1], "900 K": [0.0045, 0.045, 0.44, 4.1]}, "conductivity_over_relaxation_time_by_axis_1e18_per_ohm_m_s": {"best conducting": {"300 K": [0.013, 0.13, 1.3, 12], "600 K": [0.0097, 0.097, 0.96, 8.8], "900 K": [0.0077, 0.077, 0.76, 7.1]}, "second": {"300 K": [0.0064, 0.064, 0.63, 5.4], "600 K": [0.0045, 0.045, 0.44, 4.0], "900 K": [0.0034, 0.034, 0.34, 3.1]}, "third": {"300 K": [0.0026, 0.026, 0.26, 2.8], "600 K": [0.0026, 0.026, 0.26, 2.6], "900 K": [0.0023, 0.023, 0.23, 2.2]}}, "fermi_level_above_the_conduction_band_bottom_eV": {"300 K": [-0.16, -0.1, -0.04, 0.03], "600 K": [-0.38, -0.26, -0.14, 0.0], "900 K": [-0.6, -0.42, -0.24, -0.05]}, "conductivity_mass_in_electron_masses": {"300 K": [3.9, 3.9, 3.9, 4.2], "600 K": [5.0, 5.0, 5.1, 5.5], "900 K": [6.3, 6.3, 6.4, 6.8]}, "seebeck_mass_in_electron_masses": {"300 K": [6.3, 6.3, 6.2, 5.5], "600 K": [4.6, 4.6, 4.5, 4.1], "900 K": [3.6, 3.6, 3.6, 3.3]}, "highest_power_factor_over_relaxation_time_1e10_W_per_m_K2_s": {"300 K": 14, "600 K": 17, "900 K": 17}, "doping_at_that_power_factor_per_cm3": {"300 K": 6e+20, "600 K": 9e+20, "900 K": 1e+21}, "seebeck_coefficient_at_that_power_factor_microvolt_per_K": {"300 K": -178, "600 K": -192, "900 K": -203}, "gap_of_these_bands_eV": 4.73}, "structure": {"cell": {"a": 6.774, "b": 9.36, "c": 9.437, "beta": 108.1}, "sites": [["Mg", "4e", 0, 0.1434, 0.25], ["H", "8f", 0.0956, 0.1609, 0.5556], ["H", "8f", 0.0722, 0.3534, 0.9248], ["C", "8f", 0.1538, 0.283, 0.0166], ["C", "8f", 0.2271, 0.3695, 0.1608], ["O", "8f", 0.0215, 0.1733, 0.0372], ["O", "8f", 0.2123, 0.0061, 0.8457], ["O", "8f", 0.2242, 0.3047, 0.2782]], "relaxed_in": "r²SCAN", "starting_structure": "a measured one from the Crystallography Open Database"}, "ground_state": {"method": "r²SCAN", "program": "dft", "energy_above_hull_meV_per_atom": 137, "magnetic_order": "none"}, "notes_on_the_results": {"notes": ["The bands have a gap of 4.73 eV, against a gap of 4.73 eV without spin–orbit coupling.", "Within 0.3 eV of their bottom, the conduction bands have minima at Γ (one valley) and at the zone-boundary point k = (0, 0, 0.5) (one valley, 0.17 eV higher). Here k is in the reciprocal axes of the conventional cell. Valleys with a barrier of under 15 meV between them count as one. Where two bands cross, the interpolation can make the crossing look like a valley.", "The sums count the calculated bands' states within 1.2 eV of the band edges, with BoltzTraP2's limit on the Fermi function's argument (fd._FD_XMAX) set to 60. For the second set, our script finds the mean squared velocity at each energy in bins of 0.005 meV, on up to eight randomly shifted k-meshes.", "BoltzTraP2 interpolated the bands from 1,021 k-points that symmetry leaves distinct, and misses further points near the edges by about 1 meV. The crystal's lattice planes lie up to 9.0 Å apart, so each k-point near a band edge was put on a line of 16 across the zone, at right angles to those planes. As a check, the sums were repeated with lines of half as many, and with a Fourier series that is smoother from one line to the next, each time with other random shifts. That changes the given tables of Seebeck coefficients and conductivities by 2% or less, with a coefficient's size taken as at least 86 μV/K and at most 500.", "The highest power factor is sought among the dopings of 10¹⁷ to 10²¹ per cm³ that give the coefficient the carriers' own sign, and leave the Fermi level within 0.5 eV of the gap. At 900 K it is still rising at one of those limits."]}, "run_times": {"this_property": ["r²SCAN+SOC single point with band energies, 2 runs (30 atoms, 45 k-points): 22 s (bands at 44 k-points) and 26 s (bands at 65 k-points) on 16 vCPUs (AMD EPYC).", "r²SCAN+SOC single point with band energies, 4 runs (30 atoms, 45 k-points): from 1.9 min to 4.9 min (both of those: bands at 239 k-points) on 16 vCPUs (Intel Xeon), summing to 14 min.", "BoltzTraP2, band interpolation and Boltzmann transport, 3 runs (30 atoms, 11 bands): from 20 s to 36 s (both of those: 1,021 irreducible k-points) on 4 vCPUs, summing to 89 s.", "BoltzTraP2, band interpolation and search for valleys (30 atoms, 11 bands, 73 irreducible k-points): 2 s on 4 vCPUs (Intel Xeon).", "Together these used 3.9 vCPU-hours."]}}